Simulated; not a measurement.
{"formula": "Ni2TiO4", "space_group": "Fd-3m", "property": "band gap and magnetic moments under pressure", "method": {"name": "r²SCAN+U (U = 2.4 eV on Ni and 1.4 eV on Ti), from cells of slightly less and more volume with the shape and atoms relaxed, at 0 K", "program": "dft", "known_error": "In our tests of r²SCAN on nine mostly stiff crystals without moments, the gap's dE/d ln V was on average 1.0 eV from the measured one and its dE/dP 7 meV per GPa, though a soft crystal's error per GPa can be many times that, and those tests say nothing of a magnet's slopes."}, "notes": ["The remaining notes are on the crystal's structure and ground state.", "In our tests on oxides of divalent Mn or Ni, the gap in r²SCAN with a U was mostly too narrow, by up to 1.8 eV.", "r²SCAN+U can choose the wrong magnetic order, or give one to a crystal that really has none."], "caution": "Some of these results are doubtful; see the notes after them.", "values": {"gap_slope_with_pressure_meV_per_GPa": -4.6, "gap_slope_with_log_volume_eV": 0.91, "least_direct_gap_slope_with_log_volume_eV": 0.42, "log_moment_slope_with_log_volume": 0.0, "hydrostatic_bulk_modulus_GPa": 196}, "structure": {"origin_choice": 2, "cell": {"a": 8.352}, "sites": [["Ni", "16c", 0, 0, 0], ["Ti", "8b", 0.375, 0.375, 0.375], ["O", "32e", 0.2477, 0.2477, 0.2477]], "relaxed_in": "r²SCAN+U (U = 2.4 eV on Ni and 1.4 eV on Ti)", "starting_structure": "a calculated one from the Alexandria database"}, "ground_state": {"method": "r²SCAN+U", "program": "dft", "energy_above_hull_meV_per_atom": 3, "band_gap_eV": 2.91, "magnetic_order": "ferromagnetic"}, "notes_on_the_results": {"notes": ["With 2% less and more volume (steps of 0.02 in ln V), and the shape and atoms relaxed, in the same magnetic order, the pressure changes by +4.10 and −3.75 GPa, which is a bulk modulus of 196 GPa.", "The r²SCAN+U gap changes by −19 meV when squeezed and by +17 meV when stretched, so dE/d ln V is 0.91 eV and dE/dP is −4.6 meV per GPa.", "The least direct gap changes by −8 meV when squeezed and by +9 meV when stretched, so its dE/d ln V is 0.42 eV and its dE/dP is −2.1 meV per GPa.", "The integral of the spin density's size, which is 0.58 μB per atom, changes by 0.00% when squeezed and by 0.00% when stretched, so d ln m/d ln V is 0.00. The net moment doesn't change.", "A slope of under 1 eV in the volume is within the method's error, so even its sign is unsure."]}, "run_times": {"this_property": ["r²SCAN+U relaxation in a fixed cell, 3 runs (14 atoms, 7×7×7 k-mesh, spin-polarised): from 16 s to 35 s (both of those: 3 steps) on 16 vCPUs (AMD EPYC), summing to 68 s.", "r²SCAN+U single point with band energies, 3 runs (14 atoms, 7×7×7 k-mesh, bands at 23 k-points, spin-polarised): 21 to 23 s each on 4 vCPUs (AMD EPYC), summing to 66 s.", "Together these used 23 vCPU-minutes."]}}